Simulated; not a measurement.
{"formula": "Ca2MnZrO6", "space_group": "P2_1/c", "property": "lattice thermal conductivity", "of": {"temperature_K": 300}, "method": {"name": "the phonons' Boltzmann equation with three-phonon, four-phonon and isotope scattering but none by spins, and wave-like tunnelling between branches, on forces from r²SCAN+U", "program": "The DFT code, phono3py 4.13 and FourPhonon 1.3, with our own scripts for the force constants", "known_error": "In our test of r²SCAN near 300 K on 44 crystals that are bonded in three dimensions, it lay typically 13% above single crystals' measured values and 50% above polycrystals', and one in ten was off by a factor of 2. None of those was a metal or a magnet, or held hydrogen."}, "notes": ["The crystal is taken as perfectly ordered, and any mixing of its elements on one kind of site, as in a solid solution, would usually lower the conductivity, and greatly if their masses differ widely.", "The conductivity is a mean over directions, for the perfect lattice as it is at 0 K, whether or not that survives to this temperature.", "The force constants were fitted to the forces in 70 randomly displaced supercells, with Born charges found by perturbation theory with PBEsol+U, on the crystal as relaxed in that, with a U of 3.9 eV on Mn.", "The forces are those of the antiferromagnetic state that was calculated, at 0 K. Heat that the spins carry is left out, and so is their scattering of phonons. That scattering would lower the lattice's part, above all where the spins are disordered. In our test at 300 K, MnF₂, MnO and MnTe, and NiO and Fe₂O₃ with a U, came out at 0.7 to 1.4 times their measured conductivities, but Cr₂O₃ at 3.4 times.", "The strongest bonds set the cubic forces' share, which says little of a loosely held atom.", "The carriers' medians are weighted by the heat that each mode carries, and that of the free path needn't be the product of the other two. These medians follow whichever modes still carry the heat, so more scattering can raise them.", "Branches are counted from the lowest at each wavevector.", "The phonons' mesh has 315 wavevectors, and a listed mode's share of the heat is that of all its equivalent wavevectors together. The modes nearest Γ also stand for the longer waves that the mesh misses, so their shares, and those of the lowest frequencies, depend on the mesh.", "Tunnelling between branches is in the conductivity, and is left out of the shares of the heat and of the medians.", "An element's sites are numbered in the order in which the structure lists them.", "The heat capacity and the diffusivity too are the vibrations' alone.", "Wavevectors q are in the reciprocal axes of the conventional cell.", "The remaining notes are on the crystal's structure and ground state.", "In our tests on oxides, the gap in r²SCAN with a U missed measured ones by 0.5 eV on average, and was about as often too wide as too narrow.", "r²SCAN+U can choose the wrong magnetic order, or give one to a crystal that really has none."], "caution": "The crystal's structure or ground state is in some doubt; see the notes after the results.", "values": {"conductivity_W_per_m_K": 6.1, "conductivity_by_axis_W_per_m_K": {"a": 6.0, "b": 5.7, "c": 6.0}, "principal_conductivities_W_per_m_K": [5.7, 5.7, 6.9], "isotopically_pure_conductivity_W_per_m_K": 6.2, "conductivity_in_100_nm_grains_W_per_m_K": 4.4, "conductivity_by_axis_within_one_100_nm_grain_W_per_m_K": {"a": 4.4, "b": 4.1, "c": 4.3}, "frequency_below_which_heat_is_carried_in_100_nm_grains_cm-1": {"50%": 99, "90%": 310}, "percent_of_heat_by_the_lowest_three_branches_in_100_nm_grains": 60, "lattice_thermal_diffusivity_mm2_per_s": 2.2, "isochoric_heat_capacity_MJ_per_m3_K": 2.78, "heat_carriers": {"median_free_path_nm": 38, "median_speed_km_per_s": 3.9, "median_lifetime_ps": 7.5, "percent_of_heat_capacity_that_carries_half_the_heat": 0.5}, "frequency_below_which_heat_is_carried_cm-1": {"50%": 83, "90%": 253}, "percent_of_heat_by_frequency_cm-1": {"0 to 50": 18, "50 to 100": 47, "100 to 150": 13, "150 to 200": 6, "200 to 250": 6, "250 to 300": 3, "300 to 350": 2, "350 to 400": 1, "over 400": 5}, "percent_of_heat_by_branch": {"1": 24, "2": 22, "3": 26, "4": 2, "5": 3, "6": 1, "7 to 60": 23}, "modes_that_carry_the_most_heat": [{"branch": 3, "at": "q = (1/9, 0, 0)", "equivalent_wavevectors": 2, "frequency_cm-1": 65, "speed_km_per_s": 7.6, "lifetime_ps": 20, "percent_of_heat": 4.1}, {"branch": 3, "at": "q = (0, 0, 1/5)", "equivalent_wavevectors": 2, "frequency_cm-1": 74, "speed_km_per_s": 8.2, "lifetime_ps": 15, "percent_of_heat": 3.6}, {"branch": 3, "at": "q = (0, 1/7, 0)", "equivalent_wavevectors": 2, "frequency_cm-1": 69, "speed_km_per_s": 7.6, "lifetime_ps": 15, "percent_of_heat": 3.6}, {"branch": 3, "at": "q = (0, 1/7, 1/5)", "equivalent_wavevectors": 4, "frequency_cm-1": 99, "speed_km_per_s": 7.7, "lifetime_ps": 8.3, "percent_of_heat": 3.1}, {"branch": 3, "at": "q = (1/9, 0, −1/5)", "equivalent_wavevectors": 2, "frequency_cm-1": 62, "speed_km_per_s": 7.7, "lifetime_ps": 14, "percent_of_heat": 2.8}, {"branch": 3, "at": "q = (1/9, 1/7, −1/5)", "equivalent_wavevectors": 4, "frequency_cm-1": 95, "speed_km_per_s": 7.4, "lifetime_ps": 7.8, "percent_of_heat": 2.7}, {"branch": 3, "at": "q = (1/9, 1/7, 0)", "equivalent_wavevectors": 4, "frequency_cm-1": 98, "speed_km_per_s": 7.5, "lifetime_ps": 6.8, "percent_of_heat": 2.5}, {"branch": 1, "at": "q = (1/9, 0, 0)", "equivalent_wavevectors": 2, "frequency_cm-1": 41, "speed_km_per_s": 4.7, "lifetime_ps": 30, "percent_of_heat": 2.3}], "heat_capacity_weighted_anharmonic_linewidth_percent_of_frequency": 1.8, "cubic_forces_at_classical_thermal_displacements_percent_of_harmonic": 14, "four_phonon_percent_of_heat_carrying_phonons_scattering": 9, "tunnelling_percent_of_conductivity": 10}, "structure": {"cell": {"a": 5.425, "b": 5.532, "c": 9.414, "beta": 124.82}, "sites": [["Ca", "4e", 0.2381, 0.0454, 0.749], ["Mn", "2a", 0, 0, 0], ["Zr", "2d", 0.5, 0, 0.5], ["O", "4e", 0.1495, 0.2181, 0.4552], ["O", "4e", 0.2372, 0.6978, 0.4557], ["O", "4e", 0.3231, 0.0241, 0.2384]], "relaxed_in": "r²SCAN+U (U = 1.7 eV on Mn)", "starting_structure": "a calculated one from the Alexandria database"}, "ground_state": {"method": "r²SCAN+U", "program": "dft", "energy_above_hull_meV_per_atom": 3, "magnetic_order": "antiferromagnetic"}, "notes_on_the_results": {"notes": ["The direction of the lowest principal value lies along b.", "The conductivity would be 9% higher without four-phonon scattering, and unchanged in the relaxation-time approximation.", "Our own correction for the longest sound waves, which phono3py's mesh samples poorly, gives 17% of the conductivity.", "The grains' walls are taken to scatter every phonon. The conductivity in grains includes 0.61 W/(m K) of tunnelling, which was calculated again with the walls' scattering added to the modes' widths. The values by axis within one grain include tunnelling.", "Tunnelling isn't calculated again for the mean values without four-phonon scattering and with one isotope of each element, but is held at 0.60 W/(m K).", "By the fitted force constants, the lowest optical mode at Γ is 119 cm⁻¹, moving the atoms mostly along a, with 43% of its kinetic energy on Zr, 28% on Ca and 20% on O (11% on O1); and the lowest mode of the waves that double the cell, at q = (0, 0, 1/2), is 83 cm⁻¹, with 35% of its kinetic energy on Zr, 27% on O (11% on O1), 25% on Ca and 13% on Mn. A mode can be low because its atoms are heavy, so these shares needn't show which atom is held most loosely.", "A separate calculation of its harmonic spectrum, by frozen waves, found no imaginary mode at its own wavevectors.", "The remaining notes are on the crystal's structure and ground state.", "In rougher runs, whose k-points may differ, another magnetic order lies only 1.2 meV per Mn above the one that is given, and has a gap in r²SCAN+U that is about 0.3 eV wider."]}, "run_times": {"this_property": ["Drawing of randomly displaced supercells: 2 s on 4 vCPUs (Intel Xeon).", "r²SCAN+U single point, 74 runs (spin-polarised): from 10 s (60 atoms, 6 k-points) to 90 s (100 atoms, 2×2×2 k-mesh) on 16 vCPUs, summing to 43 min.", "PBEsol+U single point (20 atoms, 36 k-points, spin-polarised): 38 s on 4 vCPUs (Intel Xeon).", "PBEsol+U single point (20 atoms, 200 k-points, spin-polarised): 41 s on 16 vCPUs (Intel Xeon).", "PBEsol+U relaxation (20 atoms, 36 k-points, spin-polarised, 5 steps): 37 s on 16 vCPUs (Intel Xeon).", "PBEsol+U single point with band energies, 3 runs (20 atoms, 200 k-points, spin-polarised): from 33 s (bands at 67 k-points) to 1.7 min (bands at 154 k-points) on 16 vCPUs (Intel Xeon), summing to 2.9 min.", "PBEsol+U DFPT permittivity and Born charges with their ground state (20 atoms, 72 k-points, further k-points of its own for the field's response, spin-polarised): 4.5 min on 16 vCPUs (Intel Xeon).", "phono3py and FourPhonon, phonon Boltzmann transport with three-phonon scattering and randomly sampled four-phonon processes, after a fit of force constants to given forces (20 atoms, 315 three-phonon q-points): 5.2 min on 16 vCPUs (AMD EPYC).", "Together these used 15 vCPU-hours."]}}